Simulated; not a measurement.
{"material": "TiZn₂ on β-Ga₂O₃(001)", "family": "contacts to zinc oxide and gallium oxide", "design": {"semiconductor": "beta-Ga2O3", "face": "(001)", "contact": "TiZn2"}, "name": "TiZn₂ on β-Ga₂O₃(001)", "semiconductor": "beta-Ga2O3", "semiconductor_face": "(001)", "contact": "TiZn2", "contact_structure": "relaxed from COD 1527930", "contact_space_group": "P6_3/mmc", "spin": "none, so any magnetic order is left out", "terminating_element": null, "segregated_element": null, "method": "Periodic cells of alternating semiconductor and contact, each with two interfaces and its own orientation of the contact, which takes the strain. The learned potential PET-MAD chose each cell's endings and arrangement. The DFT code then relaxed all but the semiconductor's middle in r²SCAN (PAW, 480 eV). A barrier joins r²SCAN's Fermi level to the bulk's HSE06 band edges through the electrostatic potential in that middle. It and the interface energy are means of the cell's two interfaces. The interface energy is against the bulk semiconductor and the strained contact, whose strain energy is the learned potential's, at the chemical potentials given, which are in the middle of any range that is left free, and against the pure element for any added atoms. That with no reservoir has each cell at the potentials that favour it least, of those that the two crystals allow. A relaxation has settled once its forces are under 0.12 eV/Å and the next step promises under 0.03 eV, or once they are under 0.35 eV/Å and two steps have gained under 0.03 eV.", "check_against_measurements": {"summary": "This method failed its comparison with measurements on such contacts. Against published electron barriers of 28 contacts on ZnO and β-Ga₂O₃, it was 0.57 eV off (root mean square), and 0.28 eV too low on average. The difference between two contacts was 0.75 eV off, which is worse than the 0.25 eV of predicting none, as it makes barriers vary with the metal far more than measured ones do. Compounds and interface energies are unchecked. That comparison came before the search was made to favour stoichiometric faces, and a rerun of most of its cases was still worse than predicting none. The calculated gaps of ZnO and β-Ga₂O₃ are only 2.50 and 4.19 eV, against a measured 3.35 (as quoted in Allen's thesis, University of Canterbury, 2008) and 4.88 (as quoted by Mock et al., Physical Review B 96, 245205, 2017), so hole barriers are probably too low. So these values are this method's, and aren't known to be a real contact's.", "properties": {}}, "notes": ["every interface is clean and at 0 K; the search lets the outer 3 to 4 Å of each crystal mix, which for a reactive metal can take up most or all of the contact, as that may be only 11 Å thick", "the search is short and can miss the lowest arrangement, and the barriers have no image lowering or band bending", "the k-mesh is shifted to leave out the zone's centre, so states at a band's very edge aren't sampled; a negative barrier means that the Fermi level lies in the band, and its size is rough", "in choosing the cells, any more or less O than a stoichiometric face has was priced at whichever end of the semiconductor's range of chemical potentials favours it least"], "caution": "Some of these results are doubtful; see the notes after them.", "electron_barrier_eV": 0.04, "hole_barrier_eV": 4.14, "hse06_band_gap_eV": 4.19, "interface_energy_J_per_m2": -1.02, "interface_energy_with_no_reservoir_J_per_m2": 0.35, "values_are": "means over the cells", "cells_without_a_result": 0, "barrier_standard_error_eV": 0.3, "barrier_standard_error_is": "from the difference between a cell's two interfaces", "chemical_potentials_against_the_elements_eV": {"Ga": -2.61, "O": -1.74, "Ti": -0.33, "Zn": -0.17}, "cells": [{"contact_face": "(10-10)", "contact_strains_percent": [-1.7, -6.5], "area_angstrom2": 74.5, "formula": "Ga66O105Ti32Zn50", "electron_barrier_eV": 0.04, "hole_barrier_eV": 4.14, "interface_energy_J_per_m2": -1.02, "rough_electron_barriers_at_the_semiconductors_upper_and_lower_faces_from_the_field_in_its_middle_eV": [0.34, -0.25], "k_mesh": [4, 4, 1], "largest_force_eV_per_angstrom": 0.084, "relaxation_settled": true, "thickest_mixed_layer_angstrom": 1.1, "contact_atoms": 82, "contact_atoms_over_3.6_angstrom_from_the_semiconductors": 51, "structure_from_the_learned_potential": {"lattice_angstrom": [[4.557, 6.128, 0.0], [-7.596, 6.128, 0.0], [-1.526, 5.904, 40.229]], "species": ["Zn", "Zn", "Zn", "Zn", "Zn", "Zn", "Zn", "Zn", "Zn", "Ti", "Ti", "Ti", "Zn", "O", "Ti", "Ga", "Ti", "Ti", "Ti", "O", "O", "O", "O", "O", "O", "O", "O", "O", "Ga", "Ga", "Ga", "O", "O", "Ga", "O", "Ga", "Ga", "Ga", "Ga", "O", "O", "O", "O", "O", "O", "O", "O", "Ga", "Ga", "Ga", "Ga", "O", "O", "O", "O", "Ga", "Ga", "Ga", "Ga", "O", "O", "O", "O", "O", "O", "O", "O", "Ga", "Ga", "Ga", "Ga", "O", "O", "O", "O", "Ga", "Ga", "Ga", "Ga", "O", "O", "O", "O", "O", "O", "O", "O", "Ga", "Ga", "Ga", "Ga", "O", "O", "O", "O", "Ga", "Ga", "Ga", "Ga", "O", "O", "O", "O", "O", "O", "O", "O", "Ga", "Ga", "Ga", "Ga", "O", "O", "O", "O", "Ga", "Ga", "Ga", "Ga", "O", "O", "O", "O", "O", "O", "O", "O", "Ga", "Ga", "Ga", "Ga", "O", "O", "O", "O", "Ga", "Ga", "Ga", "Ga", "O", "O", "O", "O", "O", "O", "O", "O", "Ga", "Ga", "Ga", "Ga", "O", "O", "O", "O", "Ga", "Ga", "Ga", "Ga", "O", "O", "O", "O", "O", "O", "O", "O", "Ga", "Ga", "Ga", "Ga", "O", "Ga", "O", "O", "O", "Ga", "Ga", "Ga", "O", "O", "O", "O", "O", "O", "O", "Ti", "Ga", "Ti", "Ti", "Ti", "Zn", "O", "Ti", "Zn", "Ti", "Zn", "Zn", "Ti", "Ti", "Ti", "Zn", "Zn", "Zn", "Zn", "Zn", "Zn", "Zn", "Zn", "Zn", "Zn", "Zn", "Zn", "Ti", "Ti", "Ti", "Ti", "Zn", "Zn", "Zn", "Zn", "Ti", "Ti", "Ti", "Ti", "Zn", "Zn", "Zn", "Zn", "Zn", "Zn", "Zn", "Zn", "Zn", "Zn", "Zn", "Zn", "Ti", "Ti", "Ti", "Ti", "Zn", "Zn", "Zn", "Zn", "Ti", "Ti", "Ti", "Ti", "Zn", "Zn", "Zn", "Zn"], "cartesian_positions_angstrom": [[2.017, 7.875, -15.533], [-4.123, 7.922, -15.477], [-1.78, 10.938, -15.369], [-0.215, 4.877, -15.33], [-2.401, 4.067, -14.766], [-0.399, 2.492, -14.719], [-4.205, 5.6, -14.688], [3.649, 5.957, -14.378], [-6.19, 7.181, -14.338], [-1.892, 6.884, -14.145], [1.95, 3.722, -14.101], [-0.115, 8.953, -13.833], [-2.941, 9.33, -13.73], [-0.221, 7.199, -13.129], [-5.934, 5.276, -12.459], [-2.962, 5.206, -12.439], [-0.181, 5.395, -12.414], [-4.357, 7.479, -12.32], [3.173, 5.062, -12.048], [1.462, 4.179, -11.966], [-4.565, 3.904, -11.959], [-1.518, 4.143, -11.712], [-2.847, 10.39, -11.533], [-5.929, 6.374, -10.873], [-3.152, 6.3, -10.753], [3.04, 6.317, -10.704], [0.004, 6.143, -10.672], [-4.551, 8.508, -10.271], [1.478, 3.39, -10.196], [-0.008, 9.412, -10.185], [-1.534, 3.303, -10.094], [0.018, 2.34, -10.001], [1.506, 8.435, -9.975], [-2.984, 9.43, -9.948], [-1.507, 8.395, -9.954], [-1.549, 6.507, -9.572], [0.029, 0.472, -9.54], [1.497, 6.571, -9.495], [-4.561, 6.509, -9.464], [-4.599, 4.634, -8.888], [1.554, 4.668, -8.873], [-1.563, 4.668, -8.829], [-3.006, 10.856, -8.804], [-6.059, 6.779, -8.195], [-3.065, 6.746, -8.162], [3.051, 6.759, -8.147], [-0.002, 6.722, -8.133], [-0.011, 4.857, -7.406], [-3.036, 4.822, -7.411], [3.046, 4.872, -7.406], [-1.52, 10.96, -7.395], [-4.536, 9.051, -7.276], [-0.004, 2.935, -7.204], [-1.532, 9.039, -7.189], [-3.046, 2.914, -7.178], [-0.008, 8.059, -6.808], [-6.069, 8.109, -6.823], [-1.518, 1.949, -6.799], [-3.043, 8.056, -6.797], [-3.031, 11.344, -6.274], [-4.559, 5.198, -6.295], [1.524, 5.182, -6.289], [-1.529, 5.207, -6.277], [-0.003, 7.605, -5.054], [-1.518, 1.478, -5.052], [-3.045, 7.603, -5.052], [-6.071, 7.627, -5.076], [-3.038, 10.878, -4.484], [-4.557, 4.751, -4.484], [1.519, 4.751, -4.484], [-1.519, 4.751, -4.484], [0.0, 3.757, -4.196], [-4.557, 9.885, -4.196], [-3.038, 3.757, -4.196], [-1.519, 9.885, -4.196], [0.0, 1.848, -3.866], [-4.557, 7.976, -3.866], [1.519, 7.976, -3.866], [-1.519, 7.976, -3.866], [-3.038, 12.213, -3.178], [-4.557, 6.085, -3.178], [1.519, 6.085, -3.178], [-1.519, 6.085, -3.178], [0.0, 8.141, -2.462], [-1.519, 2.013, -2.462], [-3.038, 8.141, -2.462], [-6.076, 8.141, -2.462], [0.0, 6.251, -1.775], [3.038, 6.251, -1.775], [-3.038, 6.251, -1.775], [-6.076, 6.251, -1.775], [0.0, 4.341, -1.445], [3.038, 4.341, -1.445], [-3.038, 4.341, -1.445], [-1.519, 10.469, -1.445], [0.0, 9.476, -1.156], [-1.519, 3.348, -1.156], [-3.038, 9.476, -1.156], [1.519, 3.348, -1.156], [0.0, 0.476, -0.616], [-4.557, 6.604, -0.616], [1.519, 6.604, -0.616], [-1.519, 6.604, -0.616], [0.0, 9.008, 0.616], [-1.519, 2.88, 0.616], [-3.038, 9.008, 0.616], [1.519, 2.88, 0.616], [0.0, 0.008, 1.156], [-4.557, 6.136, 1.156], [1.519, 6.136, 1.156], [-1.519, 6.136, 1.156], [0.0, 5.143, 1.445], [3.038, 5.143, 1.445], [-3.038, 5.143, 1.445], [-6.076, 5.143, 1.445], [0.0, 3.233, 1.775], [-4.557, 9.361, 1.775], [-3.038, 3.233, 1.775], [-1.519, 9.361, 1.775], [0.0, 1.343, 2.462], [-4.557, 7.471, 2.462], [1.519, 7.471, 2.462], [-1.519, 7.471, 2.462], [0.0, 9.527, 3.178], [-1.519, 3.399, 3.178], [-3.038, 9.527, 3.178], [1.519, 3.399, 3.178], [0.0, 7.636, 3.866], [-1.519, 1.509, 3.866], [-3.038, 7.636, 3.866], [-6.076, 7.636, 3.866], [0.0, 5.727, 4.196], [3.038, 5.727, 4.196], [-3.038, 5.727, 4.196], [-6.076, 5.727, 4.196], [-4.557, 4.734, 4.484], [-1.519, 4.734, 4.484], [-3.038, 10.861, 4.484], [1.519, 4.734, 4.484], [0.006, 1.889, 5.041], [-4.562, 8.0, 5.052], [1.52, 8.0, 5.063], [-1.521, 7.993, 5.052], [-4.553, 4.278, 6.277], [-1.518, 4.299, 6.297], [-3.046, 10.376, 6.258], [1.522, 4.279, 6.279], [0.013, 1.435, 6.79], [-1.526, 7.518, 6.804], [-4.566, 7.546, 6.805], [1.524, 7.518, 6.82], [3.064, 6.562, 7.153], [-0.002, 6.552, 7.184], [-3.057, 6.558, 7.188], [-6.08, 6.55, 7.201], [-1.527, 10.724, 7.374], [3.038, 4.642, 7.397], [-3.044, 4.644, 7.414], [0.013, 4.651, 7.427], [-1.51, 8.851, 8.126], [0.002, 2.762, 8.132], [-3.061, 2.738, 8.163], [-4.544, 8.86, 8.165], [-3.034, 10.91, 8.774], [1.55, 4.834, 8.846], [-4.552, 4.762, 8.859], [-1.588, 4.807, 8.9], [-1.551, 2.939, 9.492], [1.54, 3.0, 9.495], [0.018, 8.955, 9.517], [-3.015, 9.056, 9.54], [3.003, 7.206, 9.875], [-0.028, 0.108, 9.888], [-6.09, 7.243, 9.946], [-3.009, 7.144, 9.988], [0.013, 7.07, 9.998], [-4.571, 6.188, 9.973], [-1.514, 6.092, 10.249], [1.534, 6.02, 10.386], [-0.038, 3.417, 10.654], [-1.468, 9.349, 10.668], [-4.532, 9.251, 10.831], [-3.018, 3.094, 10.91], [-2.983, 11.438, 11.491], [-4.644, 5.945, 11.85], [-1.554, 5.466, 12.054], [2.935, 4.762, 12.304], [-1.347, 8.602, 12.376], [-0.262, 3.965, 12.403], [-4.794, 7.94, 12.446], [1.881, 7.999, 12.498], [-3.496, 4.395, 12.568], [1.571, 3.338, 12.763], [-6.209, 5.197, 12.841], [-0.182, 1.263, 12.947], [-1.758, 6.466, 13.93], [-3.029, 9.276, 14.093], [0.932, 6.118, 14.125], [-0.151, 8.791, 14.488], [1.924, 3.54, 14.666], [3.566, 5.69, 14.746], [-2.297, 3.74, 14.688], [-6.14, 6.915, 14.896], [-4.084, 5.316, 15.047], [-0.365, 2.262, 15.27], [-4.013, 7.666, 15.727], [-0.335, 4.659, 15.759], [-1.744, 10.732, 15.797], [1.983, 7.694, 15.898], [-3.878, 9.954, 16.722], [-0.145, 6.908, 16.579], [1.794, 5.36, 16.738], [-1.931, 8.439, 16.581], [-0.351, 0.404, 17.375], [-4.131, 3.468, 17.338], [1.342, 2.651, 17.412], [-2.461, 5.746, 17.28], [-1.403, 3.119, 17.403], [-5.187, 6.165, 17.346], [2.767, 4.603, 18.806], [-1.03, 7.667, 18.732], [0.019, 5.02, 18.841], [-3.748, 8.071, 18.82], [1.708, 7.27, 18.833], [-2.072, 10.336, 18.821], [-2.311, 3.834, 19.528], [-6.099, 6.889, 19.518], [-0.498, 2.325, 19.536], [-4.279, 5.385, 19.484], [-2.161, 6.146, 20.299], [1.635, 3.07, 20.328], [0.113, 9.2, 20.284], [3.913, 6.143, 20.316], [1.781, 5.382, 21.124], [-2.012, 8.452, 21.081], [-0.032, 6.893, 21.09], [-3.829, 9.957, 21.101], [-2.248, 1.939, 21.781], [-6.039, 5.013, 21.755], [-0.56, 4.206, 21.806], [-4.35, 7.265, 21.778], [-3.308, 4.611, 21.829], [0.486, 1.555, 21.848], [0.834, 6.132, 23.251], [-2.88, 9.247, 23.216], [-1.869, 6.543, 23.242], [1.947, 3.448, 23.309], [-0.182, 8.799, 23.273], [3.609, 5.744, 23.258], [-4.24, 5.336, 23.95], [-0.411, 2.299, 23.993], [-2.367, 3.832, 23.91], [-6.177, 6.884, 23.912]]}, "structure_relaxed_in_r2scan": {"lattice_angstrom": [[4.557, 6.128, 0.0], [-7.596, 6.128, 0.0], [-1.5, 5.946, 40.244]], "species": ["Zn", "Zn", "Zn", "Zn", "Zn", "Zn", "Zn", "Zn", "Zn", "Ti", "Ti", "Ti", "Zn", "O", "Ti", "Ga", "Ti", "Ti", "Ti", "O", "O", "O", "O", "O", "O", "O", "O", "O", "Ga", "Ga", "Ga", "O", "O", "Ga", "O", "Ga", "Ga", "Ga", "Ga", "O", "O", "O", "O", "O", "O", "O", "O", "Ga", "Ga", "Ga", "Ga", "O", "O", "O", "O", "Ga", "Ga", "Ga", "Ga", "O", "O", "O", "O", "O", "O", "O", "O", "Ga", "Ga", "Ga", "Ga", "O", "O", "O", "O", "Ga", "Ga", "Ga", "Ga", "O", "O", "O", "O", "O", "O", "O", "O", "Ga", "Ga", "Ga", "Ga", "O", "O", "O", "O", "Ga", "Ga", "Ga", "Ga", "O", "O", "O", "O", "O", "O", "O", "O", "Ga", "Ga", "Ga", "Ga", "O", "O", "O", "O", "Ga", "Ga", "Ga", "Ga", "O", "O", "O", "O", "O", "O", "O", "O", "Ga", "Ga", "Ga", "Ga", "O", "O", "O", "O", "Ga", "Ga", "Ga", "Ga", "O", "O", "O", "O", "O", "O", "O", "O", "Ga", "Ga", "Ga", "Ga", "O", "O", "O", "O", "Ga", "Ga", "Ga", "Ga", "O", "O", "O", "O", "O", "O", "O", "O", "Ga", "Ga", "Ga", "Ga", "O", "Ga", "O", "O", "O", "Ga", "Ga", "Ga", "O", "O", "O", "O", "O", "O", "O", "Ti", "Ga", "Ti", "Ti", "Ti", "Zn", "O", "Ti", "Zn", "Ti", "Zn", "Zn", "Ti", "Ti", "Ti", "Zn", "Zn", "Zn", "Zn", "Zn", "Zn", "Zn", "Zn", "Zn", "Zn", "Zn", "Zn", "Ti", "Ti", "Ti", "Ti", "Zn", "Zn", "Zn", "Zn", "Ti", "Ti", "Ti", "Ti", "Zn", "Zn", "Zn", "Zn", "Zn", "Zn", "Zn", "Zn", "Zn", "Zn", "Zn", "Zn", "Ti", "Ti", "Ti", "Ti", "Zn", "Zn", "Zn", "Zn", "Ti", "Ti", "Ti", "Ti", "Zn", "Zn", "Zn", "Zn"], "cartesian_positions_angstrom": [[1.946, 7.874, -15.505], [-4.168, 7.889, -15.518], [-1.828, 10.939, -15.376], [-0.261, 4.842, -15.315], [-2.437, 4.06, -14.743], [-0.464, 2.447, -14.694], [-4.264, 5.589, -14.714], [3.604, 5.902, -14.352], [-6.231, 7.164, -14.318], [-1.965, 6.834, -14.15], [1.827, 3.674, -14.004], [-0.191, 8.964, -13.811], [-3.019, 9.32, -13.756], [-0.355, 7.2, -13.138], [-5.921, 5.24, -12.524], [-3.023, 5.157, -12.464], [-0.252, 5.402, -12.455], [-4.352, 7.431, -12.276], [3.209, 5.0, -12.028], [1.405, 4.223, -12.019], [-4.545, 3.859, -11.942], [-1.557, 4.168, -11.668], [-2.77, 10.458, -11.448], [-5.913, 6.388, -10.813], [-3.136, 6.333, -10.712], [3.048, 6.298, -10.656], [0.022, 6.159, -10.642], [-4.547, 8.532, -10.238], [1.492, 3.443, -10.249], [0.001, 9.417, -10.171], [-1.52, 3.31, -10.082], [0.046, 2.375, -9.957], [1.518, 8.456, -9.889], [-2.98, 9.449, -9.939], [-1.497, 8.418, -9.857], [-1.529, 6.512, -9.605], [0.088, 0.471, -9.632], [1.513, 6.573, -9.509], [-4.554, 6.522, -9.455], [-4.581, 4.633, -8.847], [1.544, 4.664, -8.838], [-1.552, 4.677, -8.791], [-3.0, 10.858, -8.753], [-6.051, 6.776, -8.151], [-3.067, 6.747, -8.114], [3.039, 6.764, -8.108], [0.008, 6.729, -8.095], [-0.006, 4.87, -7.418], [-3.034, 4.841, -7.413], [3.05, 4.9, -7.419], [-1.52, 10.985, -7.393], [-4.534, 9.071, -7.206], [-0.008, 2.951, -7.132], [-1.527, 9.064, -7.1], [-3.044, 2.94, -7.097], [-0.004, 8.068, -6.806], [-6.07, 8.118, -6.828], [-1.52, 1.95, -6.8], [-3.038, 8.067, -6.792], [-3.032, 11.365, -6.244], [-4.558, 5.215, -6.267], [1.526, 5.19, -6.265], [-1.525, 5.222, -6.253], [-0.002, 7.621, -5.027], [-1.517, 1.496, -5.026], [-3.044, 7.622, -5.025], [-6.069, 7.647, -5.052], [-3.038, 10.878, -4.484], [-4.557, 4.751, -4.484], [1.519, 4.751, -4.484], [-1.519, 4.751, -4.484], [0.0, 3.757, -4.196], [-4.557, 9.885, -4.196], [-3.038, 3.757, -4.196], [-1.519, 9.885, -4.196], [0.0, 1.848, -3.866], [-4.557, 7.976, -3.866], [1.519, 7.976, -3.866], [-1.519, 7.976, -3.866], [-3.038, 12.213, -3.178], [-4.557, 6.085, -3.178], [1.519, 6.085, -3.178], [-1.519, 6.085, -3.178], [0.0, 8.141, -2.462], [-1.519, 2.013, -2.462], [-3.038, 8.141, -2.462], [-6.076, 8.141, -2.462], [0.0, 6.251, -1.775], [3.038, 6.251, -1.775], [-3.038, 6.251, -1.775], [-6.076, 6.251, -1.775], [0.0, 4.341, -1.445], [3.038, 4.341, -1.445], [-3.038, 4.341, -1.445], [-1.519, 10.469, -1.445], [0.0, 9.476, -1.156], [-1.519, 3.348, -1.156], [-3.038, 9.476, -1.156], [1.519, 3.348, -1.156], [0.0, 0.476, -0.616], [-4.557, 6.604, -0.616], [1.519, 6.604, -0.616], [-1.519, 6.604, -0.616], [0.0, 9.008, 0.616], [-1.519, 2.88, 0.616], [-3.038, 9.008, 0.616], [1.519, 2.88, 0.616], [0.0, 0.008, 1.156], [-4.557, 6.136, 1.156], [1.519, 6.136, 1.156], [-1.519, 6.136, 1.156], [0.0, 5.143, 1.445], [3.038, 5.143, 1.445], [-3.038, 5.143, 1.445], [-6.076, 5.143, 1.445], [0.0, 3.233, 1.775], [-4.557, 9.361, 1.775], [-3.038, 3.233, 1.775], [-1.519, 9.361, 1.775], [0.0, 1.343, 2.462], [-4.557, 7.471, 2.462], [1.519, 7.471, 2.462], [-1.519, 7.471, 2.462], [0.0, 9.527, 3.178], [-1.519, 3.399, 3.178], [-3.038, 9.527, 3.178], [1.519, 3.399, 3.178], [0.0, 7.636, 3.866], [-1.519, 1.509, 3.866], [-3.038, 7.636, 3.866], [-6.076, 7.636, 3.866], [0.0, 5.727, 4.196], [3.038, 5.727, 4.196], [-3.038, 5.727, 4.196], [-6.076, 5.727, 4.196], [-4.557, 4.734, 4.484], [-1.519, 4.734, 4.484], [-3.038, 10.861, 4.484], [1.519, 4.734, 4.484], [0.005, 1.868, 5.015], [-4.56, 7.979, 5.025], [1.52, 7.983, 5.035], [-1.519, 7.974, 5.021], [-4.547, 4.264, 6.252], [-1.514, 4.283, 6.27], [-3.041, 10.351, 6.228], [1.527, 4.245, 6.244], [0.011, 1.419, 6.793], [-1.52, 7.497, 6.796], [-4.565, 7.528, 6.803], [1.531, 7.503, 6.818], [3.063, 6.521, 7.049], [0.006, 6.517, 7.099], [-3.052, 6.527, 7.101], [-6.08, 6.517, 7.109], [-1.522, 10.691, 7.381], [3.039, 4.602, 7.402], [-3.035, 4.622, 7.425], [0.025, 4.621, 7.437], [-1.492, 8.831, 8.079], [0.003, 2.754, 8.096], [-3.055, 2.727, 8.125], [-4.534, 8.838, 8.133], [-3.021, 10.877, 8.74], [1.566, 4.804, 8.797], [-4.547, 4.758, 8.834], [-1.582, 4.793, 8.864], [-1.526, 2.926, 9.526], [1.525, 2.999, 9.55], [0.047, 8.922, 9.497], [-3.03, 9.018, 9.549], [3.044, 7.181, 9.738], [-0.011, 0.072, 9.882], [-6.092, 7.214, 9.839], [-2.988, 7.102, 9.89], [0.041, 7.031, 9.908], [-4.564, 6.188, 9.977], [-1.487, 6.087, 10.232], [1.587, 6.044, 10.368], [-0.044, 3.448, 10.646], [-1.453, 9.254, 10.608], [-4.542, 9.205, 10.812], [-3.01, 3.04, 10.867], [-2.948, 11.366, 11.439], [-4.657, 5.986, 11.827], [-1.565, 5.533, 12.036], [2.953, 4.788, 12.298], [-1.205, 8.702, 12.352], [-0.351, 3.965, 12.475], [-4.883, 7.914, 12.536], [1.915, 8.121, 12.575], [-3.623, 4.428, 12.687], [1.522, 3.358, 12.762], [-6.268, 5.279, 12.87], [-0.19, 1.29, 12.958], [-1.744, 6.476, 13.896], [-3.036, 9.263, 14.038], [0.951, 6.146, 14.095], [-0.184, 8.804, 14.522], [1.89, 3.586, 14.628], [3.567, 5.709, 14.73], [-2.363, 3.808, 14.763], [-6.176, 6.961, 14.949], [-4.141, 5.378, 15.043], [-0.418, 2.302, 15.231], [-4.037, 7.707, 15.695], [-0.342, 4.692, 15.712], [-1.783, 10.756, 15.821], [1.959, 7.71, 15.89], [-3.916, 9.982, 16.717], [-0.16, 6.931, 16.603], [1.771, 5.375, 16.735], [-1.958, 8.461, 16.58], [-0.354, 0.461, 17.409], [-4.134, 3.512, 17.341], [1.311, 2.648, 17.374], [-2.492, 5.755, 17.206], [-1.421, 3.146, 17.394], [-5.192, 6.194, 17.352], [2.736, 4.629, 18.811], [-1.069, 7.688, 18.744], [-0.016, 5.058, 18.868], [-3.769, 8.11, 18.831], [1.665, 7.254, 18.834], [-2.13, 10.332, 18.826], [-2.343, 3.847, 19.53], [-6.122, 6.905, 19.526], [-0.528, 2.342, 19.536], [-4.299, 5.406, 19.481], [-2.187, 6.16, 20.327], [1.606, 3.089, 20.33], [0.081, 9.228, 20.292], [3.892, 6.16, 20.324], [1.758, 5.405, 21.118], [-2.037, 8.47, 21.097], [-0.056, 6.917, 21.102], [-3.863, 9.967, 21.121], [-2.261, 1.999, 21.775], [-6.06, 5.062, 21.744], [-0.596, 4.204, 21.819], [-4.39, 7.262, 21.814], [-3.347, 4.635, 21.855], [0.455, 1.582, 21.861], [0.816, 6.147, 23.244], [-2.902, 9.261, 23.238], [-1.867, 6.572, 23.255], [1.92, 3.488, 23.333], [-0.214, 8.812, 23.296], [3.579, 5.74, 23.272], [-4.256, 5.366, 24.018], [-0.419, 2.325, 24.043], [-2.401, 3.85, 23.944], [-6.208, 6.891, 23.932]]}}], "notes_on_the_results": {"notes": ["in cell 1 one or more of the contact's atoms have at least four O neighbours, as in their oxide, which the mixed layer's thickness can miss; the barrier is that of this reacted interface", "in cell 1 the two interfaces together hold much more O than the semiconductor's formula gives, as the search could add and remove atoms; a real contact with less O to draw on could have another barrier", "at electron barriers under 0.31 eV the Fermi level is inside r²SCAN's own conduction band, whose electrons may hold the barrier up", "a negative interface energy may mean that the two crystals gain by reacting, or may come from where a free chemical potential was put in its range. The barrier is that of the arrangements found, and another search could give a different one", "the search could add or remove atoms at the chemical potentials given, as if from a reservoir, and the interface energy includes what that gained; had the two crystals been their only source, with pure elements left over, the same cells would give 0.35 J/m², or less if those elements reacted in turn", "the valence edge is the highest level on the k-mesh, without spin–orbit coupling, so the gap and the hole barrier may be a little over this method's converged values"]}, "run_times": ["structure search with the learned potential PET-MAD (253 atoms): 804 s on 16 vCPUs (Intel Xeon).", "r²SCAN relaxation (253 atoms): 784 s on 16 vCPUs (Intel Xeon).", "r²SCAN single point (253 atoms): 910 s on 60 vCPUs (Intel Xeon)."]}